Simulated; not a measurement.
{"series": "Core levels of the products of the adsorption of WCl6 on the close-packed faces of bare metals", "what_changes": "the metal", "about": "These values are gathered from the members' own records, and the series may have further members that aren't given here. A pair of members is compared in the methods that have both. The methods disagree on it if two put it in opposite orders, each by more than any stated margin, and it's otherwise too close to tell if one is within that margin. Signs are counted likewise. A percentage is null where the mean size is within the margin. Agreement between methods doesn't show that they're right.", "quantities": [{"quantity": "W 4f7/2 binding energy from the Fermi level, in eV", "methods_and_checks": ["Plane-wave PAW DFT in VASP 6.6.1, as the difference of total energies with and without a core hole, corrected on a surface for the hole's periodic images. Each functional takes the same structure, which r²SCAN+rVV10 in our DFT code relaxed, mostly from a learned potential's proposal. Each element's binding energies are tied to one measured line, so the functionals' agreement on their size shows little, and it's their changes between members that test them. The runs have a frozen core, and on our test molecules r²SCAN's 2p shifts of Al, Si, P and S were on average 6 to 7% larger than all-electron PySCF's, by up to 0.6 eV, and some metals' were off by as large a share or more. A small shift whose initial- and final-state parts nearly cancel can be off by a larger one. A member with unlike atoms of an element gives the sort that its note names. Unless the quantity names an element, that atom can be of another element from one member to the next, as the one that binds comes first. Outside metals each face has its own zero, its vacuum level, so a change of binding energy between faces includes that of their potentials, and spectra wouldn't show it as it stands. Members can differ in their site and coverage, and their own records have the known errors."], "members": [{"member": "bare Co(0001)", "note": "4f7/2 of W in Cl4W, bonded to 4 Cl, and to 5 Co of the surface; its own record has a doubt; its sort is unchecked against measurements", "r²SCAN": 31.83, "RPBE": 32.05, "PBEsol": 32.09}, {"member": "bare Mo(110)", "note": "4f7/2 of W in Cl2W, bonded to 2 Cl, and to 4 Mo of the surface; its sort is unchecked against measurements", "r²SCAN": 31.15, "RPBE": 31.16, "PBEsol": 31.17}, {"member": "bare Ru(0001)", "note": "4f7/2 of W in Cl4W, bonded to 4 Cl, and to 3 Ru of the surface; its own record has a doubt; its sort is unchecked against measurements", "r²SCAN": 32.18, "RPBE": 32.16, "PBEsol": 32.16}, {"member": "bare Rh(111)", "note": "4f7/2 of W in Cl5W, bonded to 5 Cl, and to 3 Rh of the surface; its sort is unchecked against measurements", "r²SCAN": 32.36, "RPBE": 32.33, "PBEsol": 32.33}, {"member": "bare W(110)", "note": "4f7/2 of W in Cl4W, bonded to 4 Cl, and to 4 W of the surface; its sort is unchecked against measurements", "r²SCAN": 31.64, "RPBE": 31.65, "PBEsol": 31.66}, {"member": "bare Ir(111)", "note": "4f7/2 of W in Cl5W, bonded to 5 Cl, and to 3 Ir of the surface; its sort is unchecked against measurements", "r²SCAN": 32.45, "RPBE": 32.4, "PBEsol": 32.39}], "agreement": {"margin": 0.1, "all methods": {"on_each_member's_sign": {"agree": 6, "disagree": 0}, "on_each_pair's_order": {"agree": 13, "disagree": 0, "too_close_to_tell": 2}}, "RPBE against r²SCAN": {"on_each_member's_sign": {"agree": 6, "disagree": 0}, "on_each_pair's_order": {"agree": 14, "disagree": 0, "too_close_to_tell": 1}, "mean_difference": 0.0233, "mean_absolute_difference_as_percent_of_the_mean_size": 0.2, "mean_absolute_difference_in_changes_between_members_as_percent_of_their_mean_size": 16.6}, "PBEsol against r²SCAN": {"on_each_member's_sign": {"agree": 6, "disagree": 0}, "on_each_pair's_order": {"agree": 13, "disagree": 0, "too_close_to_tell": 2}, "mean_difference": 0.0317, "mean_absolute_difference_as_percent_of_the_mean_size": 0.2, "mean_absolute_difference_in_changes_between_members_as_percent_of_their_mean_size": 19.9}}}, {"quantity": "shift from free WCl6's W bonded to 6 Cl, in eV", "methods_and_checks": ["Plane-wave PAW DFT in VASP 6.6.1, as the difference of total energies with and without a core hole, corrected on a surface for the hole's periodic images. Each functional takes the same structure, which r²SCAN+rVV10 in our DFT code relaxed, mostly from a learned potential's proposal. Each element's binding energies are tied to one measured line, so the functionals' agreement on their size shows little, and it's their changes between members that test them. The runs have a frozen core, and on our test molecules r²SCAN's 2p shifts of Al, Si, P and S were on average 6 to 7% larger than all-electron PySCF's, by up to 0.6 eV, and some metals' were off by as large a share or more. A small shift whose initial- and final-state parts nearly cancel can be off by a larger one. A member with unlike atoms of an element gives the sort that its note names. Unless the quantity names an element, that atom can be of another element from one member to the next, as the one that binds comes first. Outside metals each face has its own zero, its vacuum level, so a change of binding energy between faces includes that of their potentials, and spectra wouldn't show it as it stands. Members can differ in their site and coverage, and their own records have the known errors."], "members": [{"member": "bare Co(0001)", "note": "4f7/2 of W in Cl4W, bonded to 4 Cl, and to 5 Co of the surface; counted from free WCl6's W bonded to 6 Cl; its own record has a doubt; its sort is unchecked against measurements", "r²SCAN": -6.33, "RPBE": -5.82, "PBEsol": -5.43}, {"member": "bare Mo(110)", "note": "4f7/2 of W in Cl2W, bonded to 2 Cl, and to 4 Mo of the surface; counted from free WCl6's W bonded to 6 Cl; its sort is unchecked against measurements", "r²SCAN": -7.38, "RPBE": -7.04, "PBEsol": -6.71}, {"member": "bare Ru(0001)", "note": "4f7/2 of W in Cl4W, bonded to 4 Cl, and to 3 Ru of the surface; counted from free WCl6's W bonded to 6 Cl; its own record has a doubt; its sort is unchecked against measurements", "r²SCAN": -5.95, "RPBE": -5.62, "PBEsol": -5.29}, {"member": "bare Rh(111)", "note": "4f7/2 of W in Cl5W, bonded to 5 Cl, and to 3 Rh of the surface; counted from free WCl6's W bonded to 6 Cl; its sort is unchecked against measurements", "r²SCAN": -5.68, "RPBE": -5.34, "PBEsol": -5.01}, {"member": "bare W(110)", "note": "4f7/2 of W in Cl4W, bonded to 4 Cl, and to 4 W of the surface; counted from free WCl6's W bonded to 6 Cl; its sort is unchecked against measurements", "r²SCAN": -6.61, "RPBE": -6.32, "PBEsol": -6.05}, {"member": "bare Ir(111)", "note": "4f7/2 of W in Cl5W, bonded to 5 Cl, and to 3 Ir of the surface; counted from free WCl6's W bonded to 6 Cl; its sort is unchecked against measurements", "r²SCAN": -5.16, "RPBE": -4.9, "PBEsol": -4.59}], "agreement": {"margin": 0.1, "all methods": {"on_each_member's_sign": {"agree": 6, "disagree": 0}, "on_each_pair's_order": {"agree": 15, "disagree": 0}}, "RPBE against r²SCAN": {"on_each_member's_sign": {"agree": 6, "disagree": 0}, "on_each_pair's_order": {"agree": 15, "disagree": 0}, "mean_difference": 0.345, "mean_absolute_difference_as_percent_of_the_mean_size": 5.6, "mean_absolute_difference_in_changes_between_members_as_percent_of_their_mean_size": 9.9}, "PBEsol against r²SCAN": {"on_each_member's_sign": {"agree": 6, "disagree": 0}, "on_each_pair's_order": {"agree": 15, "disagree": 0}, "mean_difference": 0.672, "mean_absolute_difference_as_percent_of_the_mean_size": 10.9, "mean_absolute_difference_in_changes_between_members_as_percent_of_their_mean_size": 14.1}}}, {"quantity": "Cl 2p3/2 binding energy from the Fermi level, in eV", "methods_and_checks": ["Plane-wave PAW DFT in VASP 6.6.1, as the difference of total energies with and without a core hole, corrected on a surface for the hole's periodic images. Each functional takes the same structure, which r²SCAN+rVV10 in our DFT code relaxed, mostly from a learned potential's proposal. Each element's binding energies are tied to one measured line, so the functionals' agreement on their size shows little, and it's their changes between members that test them. The runs have a frozen core, and on our test molecules r²SCAN's 2p shifts of Al, Si, P and S were on average 6 to 7% larger than all-electron PySCF's, by up to 0.6 eV, and some metals' were off by as large a share or more. A small shift whose initial- and final-state parts nearly cancel can be off by a larger one. A member with unlike atoms of an element gives the sort that its note names. Unless the quantity names an element, that atom can be of another element from one member to the next, as the one that binds comes first. Outside metals each face has its own zero, its vacuum level, so a change of binding energy between faces includes that of their potentials, and spectra wouldn't show it as it stands. Members can differ in their site and coverage, and their own records have the known errors."], "members": [{"member": "bare Co(0001)", "note": "2p3/2 of Cl, bonded to 3 Co of the surface; its sort is unchecked against measurements", "r²SCAN": 198.56, "RPBE": 198.62, "PBEsol": 198.67}, {"member": "bare Mo(110)", "note": "2p3/2 of Cl, bonded to 3 Mo of the surface; its sort is unchecked against measurements", "r²SCAN": 199.35, "RPBE": 199.38, "PBEsol": 199.43}, {"member": "bare Ru(0001)", "note": "2p3/2 of Cl, bonded to 3 Ru of the surface; its sort is unchecked against measurements", "r²SCAN": 198.79, "RPBE": 198.88, "PBEsol": 198.95}, {"member": "bare Rh(111)", "note": "2p3/2 of Cl, bonded to 3 Rh of the surface; its sort is unchecked against measurements", "r²SCAN": 198.54, "RPBE": 198.62, "PBEsol": 198.68}, {"member": "bare W(110)", "note": "2p3/2 of Cl, bonded to 3 W of the surface; its sort is unchecked against measurements", "r²SCAN": 199.53, "RPBE": 199.58, "PBEsol": 199.62}, {"member": "bare Ir(111)", "note": "2p3/2 of Cl, bonded to 3 Ir of the surface; its sort is unchecked against measurements", "r²SCAN": 198.64, "RPBE": 198.73, "PBEsol": 198.79}], "agreement": {"margin": 0.1, "all methods": {"on_each_member's_sign": {"agree": 6, "disagree": 0}, "on_each_pair's_order": {"agree": 12, "disagree": 0, "too_close_to_tell": 3}}, "RPBE against r²SCAN": {"on_each_member's_sign": {"agree": 6, "disagree": 0}, "on_each_pair's_order": {"agree": 12, "disagree": 0, "too_close_to_tell": 3}, "mean_difference": 0.0667, "mean_absolute_difference_as_percent_of_the_mean_size": 0.0, "mean_absolute_difference_in_changes_between_members_as_percent_of_their_mean_size": 5.9}, "PBEsol against r²SCAN": {"on_each_member's_sign": {"agree": 6, "disagree": 0}, "on_each_pair's_order": {"agree": 12, "disagree": 0, "too_close_to_tell": 3}, "mean_difference": 0.122, "mean_absolute_difference_as_percent_of_the_mean_size": 0.1, "mean_absolute_difference_in_changes_between_members_as_percent_of_their_mean_size": 8.2}}}, {"quantity": "shift from free WCl6's Cl bonded to W, in eV", "methods_and_checks": ["Plane-wave PAW DFT in VASP 6.6.1, as the difference of total energies with and without a core hole, corrected on a surface for the hole's periodic images. Each functional takes the same structure, which r²SCAN+rVV10 in our DFT code relaxed, mostly from a learned potential's proposal. Each element's binding energies are tied to one measured line, so the functionals' agreement on their size shows little, and it's their changes between members that test them. The runs have a frozen core, and on our test molecules r²SCAN's 2p shifts of Al, Si, P and S were on average 6 to 7% larger than all-electron PySCF's, by up to 0.6 eV, and some metals' were off by as large a share or more. A small shift whose initial- and final-state parts nearly cancel can be off by a larger one. A member with unlike atoms of an element gives the sort that its note names. Unless the quantity names an element, that atom can be of another element from one member to the next, as the one that binds comes first. Outside metals each face has its own zero, its vacuum level, so a change of binding energy between faces includes that of their potentials, and spectra wouldn't show it as it stands. Members can differ in their site and coverage, and their own records have the known errors."], "members": [{"member": "bare Co(0001)", "note": "2p3/2 of Cl, bonded to 3 Co of the surface; counted from free WCl6's Cl bonded to W; its sort is unchecked against measurements", "r²SCAN": -2.11, "RPBE": -2.18, "PBEsol": -1.91}, {"member": "bare Mo(110)", "note": "2p3/2 of Cl, bonded to 3 Mo of the surface; counted from free WCl6's Cl bonded to W; its sort is unchecked against measurements", "r²SCAN": -1.71, "RPBE": -1.76, "PBEsol": -1.52}, {"member": "bare Ru(0001)", "note": "2p3/2 of Cl, bonded to 3 Ru of the surface; counted from free WCl6's Cl bonded to W; its sort is unchecked against measurements", "r²SCAN": -1.85, "RPBE": -1.84, "PBEsol": -1.56}, {"member": "bare Rh(111)", "note": "2p3/2 of Cl, bonded to 3 Rh of the surface; counted from free WCl6's Cl bonded to W; its sort is unchecked against measurements", "r²SCAN": -2.02, "RPBE": -2.0, "PBEsol": -1.71}, {"member": "bare W(110)", "note": "2p3/2 of Cl, bonded to 3 W of the surface; counted from free WCl6's Cl bonded to W; its sort is unchecked against measurements", "r²SCAN": -1.24, "RPBE": -1.32, "PBEsol": -1.15}, {"member": "bare Ir(111)", "note": "2p3/2 of Cl, bonded to 3 Ir of the surface; counted from free WCl6's Cl bonded to W; its sort is unchecked against measurements", "r²SCAN": -1.49, "RPBE": -1.5, "PBEsol": -1.25}], "agreement": {"margin": 0.1, "all methods": {"on_each_member's_sign": {"agree": 6, "disagree": 0}, "on_each_pair's_order": {"agree": 12, "disagree": 0, "too_close_to_tell": 3}}, "RPBE against r²SCAN": {"on_each_member's_sign": {"agree": 6, "disagree": 0}, "on_each_pair's_order": {"agree": 13, "disagree": 0, "too_close_to_tell": 2}, "mean_difference": -0.03, "mean_absolute_difference_as_percent_of_the_mean_size": 2.3, "mean_absolute_difference_in_changes_between_members_as_percent_of_their_mean_size": 12.8}, "PBEsol against r²SCAN": {"on_each_member's_sign": {"agree": 6, "disagree": 0}, "on_each_pair's_order": {"agree": 12, "disagree": 0, "too_close_to_tell": 3}, "mean_difference": 0.22, "mean_absolute_difference_as_percent_of_the_mean_size": 12.7, "mean_absolute_difference_in_changes_between_members_as_percent_of_their_mean_size": 23.7}}}, {"quantity": "shift from the substrate's own line, of a surface atom that the species has changed, in eV", "methods_and_checks": ["Plane-wave PAW DFT in VASP 6.6.1, as the difference of total energies with and without a core hole, corrected on a surface for the hole's periodic images. Each functional takes the same structure, which r²SCAN+rVV10 in our DFT code relaxed, mostly from a learned potential's proposal. Each element's binding energies are tied to one measured line, so the functionals' agreement on their size shows little, and it's their changes between members that test them. The runs have a frozen core, and on our test molecules r²SCAN's 2p shifts of Al, Si, P and S were on average 6 to 7% larger than all-electron PySCF's, by up to 0.6 eV, and some metals' were off by as large a share or more. A small shift whose initial- and final-state parts nearly cancel can be off by a larger one. A member with unlike atoms of an element gives the sort that its note names. Unless the quantity names an element, that atom can be of another element from one member to the next, as the one that binds comes first. Outside metals each face has its own zero, its vacuum level, so a change of binding energy between faces includes that of their potentials, and spectra wouldn't show it as it stands. Members can differ in their site and coverage, and their own records have the known errors."], "members": [{"member": "bare Co(0001)", "note": "2p3/2 of surface Co bonded to 9 Co, and to W of the species; its own record has a doubt; its sort is unchecked against measurements", "r²SCAN": 0.26, "RPBE": 0.34, "PBEsol": 0.33}, {"member": "bare Mo(110)", "note": "3d5/2 of surface Mo bonded to 10 Mo, and to Cl of the species; its sort is unchecked against measurements", "r²SCAN": -0.15, "RPBE": -0.16, "PBEsol": -0.16}, {"member": "bare Ru(0001)", "note": "3d5/2 of surface Ru bonded to 9 Ru, and to W of the species; its sort is unchecked against measurements", "r²SCAN": -0.16, "RPBE": -0.11, "PBEsol": -0.11}, {"member": "bare Rh(111)", "note": "3d5/2 of surface Rh bonded to 9 Rh, and to Cl of the species; its sort is unchecked against measurements", "r²SCAN": -0.34, "RPBE": -0.34, "PBEsol": -0.33}, {"member": "bare W(110)", "note": "4f7/2 of surface W bonded to 10 W, and to Cl of the species; its sort is unchecked against measurements", "r²SCAN": -0.15, "RPBE": -0.14, "PBEsol": -0.13}, {"member": "bare Ir(111)", "note": "4f7/2 of surface Ir bonded to 9 Ir, and to Cl of the species; its sort is unchecked against measurements", "r²SCAN": -0.3, "RPBE": -0.3, "PBEsol": -0.28}], "agreement": {"margin": 0.1, "all methods": {"on_each_member's_sign": {"agree": 6, "disagree": 0}, "on_each_pair's_order": {"agree": 11, "disagree": 0, "too_close_to_tell": 4}}, "RPBE against r²SCAN": {"on_each_member's_sign": {"agree": 6, "disagree": 0}, "on_each_pair's_order": {"agree": 11, "disagree": 0, "too_close_to_tell": 4}, "mean_difference": 0.0217, "mean_absolute_difference_as_percent_of_the_mean_size": 11.0, "mean_absolute_difference_in_changes_between_members_as_percent_of_their_mean_size": 17.6}, "PBEsol against r²SCAN": {"on_each_member's_sign": {"agree": 6, "disagree": 0}, "on_each_pair's_order": {"agree": 11, "disagree": 0, "too_close_to_tell": 4}, "mean_difference": 0.0267, "mean_absolute_difference_as_percent_of_the_mean_size": 13.2, "mean_absolute_difference_in_changes_between_members_as_percent_of_their_mean_size": 15.0}}}]}